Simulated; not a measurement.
{"formula": "MnNi2Cu", "space_group": "P4/mmm", "property": "magnetic ground state among collinear orders", "method": {"name": "r²SCAN", "program": "our DFT code", "known_error": "On metals of V to Ni other than oxides and halides in our tests, it told rightly whether a magnet has a net moment or is an antiferromagnet in 82 of 96, made strong magnets' net moments 14% too large on average, and gave moments to 13 of 22 that have no magnetic order. Its competing phases and elements may have used any of our builds. Put on one zero, their energies agreed within 0.13 meV per atom in nine of ten, but about one magnetic run in fifty ended in another state."}, "notes": ["The moments are spins alone, and a site's is that within a sphere whose radius is about 0.4 of its atom's shortest bond.", "Moments that are too large can reverse the polarisation's sign, as they do in iron.", "In our tests r²SCAN made most magnetic metals' net moments too large, a few by over half. A weak moment can be several times too large, and even a large one may not be real."], "caution": "Some of these results are doubtful; see the notes after them.", "structure": {"cell": {"a": 3.633, "c": 3.465}, "sites": [["Mn", "1a", 0, 0, 0], ["Ni", "2e", 0, 0.5, 0.5], ["Cu", "1c", 0.5, 0.5, 0]], "relaxed_in": "r²SCAN", "starting_structure": "a calculated one from the Alexandria database"}, "values": {"magnetic_order": "ferromagnetic", "kind_of_order_is_decided_in_this_method": true, "net_moment_μB_per_formula_unit": 4.77, "magnetisation_T": 1.22, "site_moments_μB": {"Mn": 3.64, "Ni": 0.56, "Cu": 0.08}, "spin_polarisation_at_fermi_level_percent": -53, "list_of_orders": [{"order": "parallel spins", "energy_meV_per_magnetic_atom": 0}, {"order": "spins opposed in none of the Mn–Mn pairs at 3.46 Å and 1/4 at 3.64 Å", "energy_meV_per_magnetic_atom": 26}, {"order": "spins opposed in none of the Mn–Mn pairs at 3.46 Å and half at 3.64 Å", "energy_meV_per_magnetic_atom": 52}, {"order": "spins opposed in all of the Mn–Mn pairs at 3.46 Å and half at 3.64 Å", "energy_meV_per_magnetic_atom": 61}]}, "ground_state": {"method": "r²SCAN", "program": "our DFT code", "energy_above_hull_meV_per_atom": 41}, "repeats": [{"of": "relaxation and ground state", "report": ["VASP relaxed MnNi₂Cu again in r²SCAN, from our DFT code's structure but with its own starting spins, with VASP's own PAW files and energies of the elements. Our DFT code's values are in brackets.", "It has space group P4/mmm, with a = 3.633 Å (3.633 Å), c = 3.463 Å (3.465 Å).", "Formation energy: −0.130 eV per atom (−0.133).", "Volume: 11.43 Å³ per atom (11.43).", "Gap: 0.00 eV (0.00).", "Net moment: 4.82 μB per formula unit (4.77).", "Largest site moment: 3.65 μB (3.64).", "Magnetism: ferromagnetic, with a net moment of 4.82 μB per formula unit (μ₀M = 1.230 T). The moments within atomic spheres, whose radii are about 0.4 of each atom's shortest bond and so grow with it, are Mn 3.65, Ni 0.59, Cu 0.08 μB.", "This is the lowest state found from eight collinear starts. On the structure relaxed from parallel spins, rougher runs with fewer k-points give the states these energies in meV per Mn or Ni atom, by the share of Mn–Mn pairs that are opposed: parallel, 0; none at 3.46 Å and 1/4 at 3.64 Å, +28; none at 3.46 Å and half at 3.64 Å, +52; all at 3.46 Å and half at 3.64 Å, +62. With each relaxed and with the full k-points, the best other state of short period (none at 3.46 Å and half at 3.64 Å) lies 51 meV per Mn or Ni atom higher. An order that turns over less often, as with two layers up and two down, or unevenly, as with one spin in four, lies closer to parallel spins, at +28 meV per Mn or Ni atom in the rougher runs, but isn't counted as the best other state. The list leaves out further states, from +77 up."], "run_times": {"this_calculation": ["VASP, r²SCAN single point, 11 runs (spin-polarised, light settings): from 57 s (4 atoms, 96 k-points) to 8.9 min (8 atoms, 360 k-points) on 4 vCPUs (AMD EPYC), summing to 47 min.", "VASP, r²SCAN single point, 2 runs (spin-polarised): 12 min (8 atoms, 504 k-points) and 19 min (16 atoms, 192 k-points, light settings) on 16 vCPUs (AMD EPYC).", "The learned potential PET-OMat, finite-difference Hessian to precondition DFT's relaxation, 3 runs: from 9 s (4 atoms) to 11 s (8 atoms) on 4 vCPUs (AMD EPYC), summing to 29 s.", "VASP, r²SCAN relaxation, 3 runs (spin-polarised, 2 steps): from 91 s (4 atoms, 384 k-points) to 8.6 min (8 atoms, 216 k-points) on 16 vCPUs (AMD EPYC), summing to 17 min.", "VASP, r²SCAN single point with band energies (4 atoms, 2,420 k-points, bands at 229 k-points, spin-polarised): 6.5 min on 16 vCPUs (AMD EPYC).", "Together these used 18 vCPU-hours."]}}], "notes_on_the_results": {"notes": ["By their coarse meshes of k-points, the list's energies can be several meV off.", "The polarisation is averaged over about 0.1 eV, and is negative since it favours the minority spin.", "This is the lowest state found from eight collinear starts. The list's distances and energies, per Mn or Ni atom, are from rougher runs with fewer k-points, on the structure relaxed from parallel spins. With the two compared states relaxed and with the full k-points, the best other state of short period (spins opposed in none of the pairs at 3.46 Å and half at 3.64 Å) lies 50 meV per Mn or Ni atom higher. An order that turns over less often, as with two layers up and two down, or unevenly, as with one spin in four, lies closer to parallel spins, at +26 meV per Mn or Ni atom in the rougher runs, but isn't counted as the best other state. The list leaves out further states, from +78 up."]}}